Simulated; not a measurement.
{"property": "core-level binding energies and their shifts (XPS)", "surface": "amorphous SiO₂ with 4.1 OH per nm²", "species": "SiCl2 (silicon dichloride), after a reaction on the surface. Its Si is bonded to 1 O and 1 Si of the surface. It has gone into one of the slab's bonds. Within the slab 1 Si–O bond opened.", "structure_from": "r²SCAN+rVV10 in our DFT code relaxed it, after a search with a learned potential. That search was for the whole adsorbate and met this product on the way, so other products may lie lower, and the barrier to it wasn't calculated. In that functional it lies at -2.11 eV from the clean slab and the free adsorbate.", "series": ["Core levels of the products of the adsorption of SiCl2 on hydroxylated amorphous oxides, changing the oxide", "Core levels of the products of the adsorption of SiCl2 on hydroxylated SiO₂, changing its form and face", "Core levels of the products of the adsorption of SiCl2 on the metals, nitrides and oxides that meet in selective deposition, changing the surface"], "slab": "The slab was cut from a glass that the learned potential PET-MAD-S 1.6 quenched from the melt, and that r²SCAN+rVV10 relaxed to zero stress. Its lower part is held, and the cut bonds there are capped with H or OH. That potential chose which silanols to condense, and annealed the top, and r²SCAN+rVV10 then chose among several forms. Here its cell has 60 O, 30 Si, 12 H and 2 Cl in all, on 1.45 nm², which makes 0.69 of the added species per nm². This is one patch of 1.5 nm² of one glass, whose sites differ from each other and from other patches'. It has strained small rings, and hollows about 5 Å deep. The clean face is metastable, as a rearranged form of a slab of 101 atoms lies about 1.6 eV lower in r²SCAN+rVV10.", "definition": "A binding energy is the energy that takes one electron out of that atom's core shell, with the other electrons relaxed and the nuclei held, as in the main line of an X-ray photoelectron spectrum (XPS). It counts from the clean face's vacuum level, with the substrate's own lines held where they are on the clean face, as spectra are aligned in practice. A measured spectrum counts from the sample's Fermi level, and so lies several eV lower, so it's the distances between the lines here, the substrate's included, that compare with one. A shift is this line less the other, so that a positive one is a higher binding energy. Its initial-state part is the change in the depth of the shell's Kohn–Sham level without a hole, and its final-state part is the rest, which is negative where the hole is better screened. Satellites, multiplets and vibrations are left out.", "method": "Plane-wave PAW DFT in VASP 6.6.1, in r²SCAN, HSE06 and PBEsol, all on that one structure, with a cutoff of 450 eV, real-space projectors, Gaussian smearing of 0.05 eV, the Γ point, and the Coulomb kernel cut off across the vacuum. The PAW files are O, Si_GW, H and Cl_GW. Each energy is the difference of two self-consistent total energies, with and without the hole (ΔSCF). The hole is spherical and has no spin, and the rest of the core is frozen. The runs have no spin. The electron leaves the slab. Our own classical correction turns the thin slab, with a hole in every cell, into a thick solid with one hole. It treats the hole as a charge in a layered dielectric (after Komsa and Pasquarello, Phys. Rev. Lett. 110, 095505, 2013), whose permittivity is the slab's own answer to a field in r²SCAN. With a hole the bands' fillings are held, with few or no empty bands, so VASP's warnings of too few bands and of their order are expected. The energy is minimised until a step gains under 3 meV, or for at most 16 steps (twice, if those still gain over 30), in PBEsol from the ground state's orbitals, and then in each other functional from the last one's. That aims at the state which grows out of the ground state, though where the hole pulls an empty level down, electrons can drift into it. Charges are Bader's, from critic2, and count the hole's own. They're only a rough guide to a shift, since a hole makes its atom's basin swell, and the border between two atoms of one element moves easily. So a species' gain of Bader electrons overstates what the hole draws from the slab, most of all where its atom is bonded to the surface. A bond here is a distance within about 0.4 Å of the sum of two covalent radii.", "scale": "The calculation gives only differences, so each functional is made to match one measured line of each element, which no shift depends on: Si 2p3/2 at 107.1 eV in SiH4 gas (our estimate from the 107.3 eV that Ozaki et al., 2016 give for Si 2p, which we take for the doublet's centre); Cl 2p3/2 at 207.39 eV in HCl gas (as given by Beach, 1985); O 1s at 539.9 eV in H2O gas (as given by Ozaki et al., 2016).", "known_errors": "Our lab check was on OH, water and small molecules on oxides, half of them on TiO₂. r²SCAN missed 14 measured shifts between two lines of one element in one sample by 0.30 eV on average, or 11% of their mean size (HSE06 by 0.31 eV and PBEsol by 0.29 eV), and by 1.1 at most, and had the right sign in 14 of the 14 of 0.2 eV or more. It missed 4 distances between lines of unlike elements by 0.34 eV on average, or 0.16% (HSE06 by 0.26 eV and PBEsol by 0.53 eV), and by 0.5 at most. That met our own marks. It had no case like this one, with such a species on this sort of substrate, so these values' errors may be larger. On the molecules by which we chose the PAW files, r²SCAN's shifts differed on average from those of all-electron PySCF, whose whole core relaxes, by 0.18 eV for Si (7%; 6 molecules; 0.11 eV in the final-state part alone), 0.09 eV for Cl (3%; 7 molecules; 0.03 eV in the final-state part alone) and 0.03 eV for O (2%; 8 molecules; 0.05 eV in the final-state part alone). In tests on a few insulators and semiconductors, a line moved by 0.03 eV on average and 0.16 at most with the holes twice as far apart, at the same coverage (21 holes, in PBEsol); by 0.03 eV on average and 0.10 at most with a thicker slab (9 holes, in PBEsol); by 0.01 eV on average and 0.08 at most with a finer k-mesh (15 holes, in PBEsol); by 0.03 eV on average and 0.13 at most with a cutoff of 600 eV and exact projectors (9 holes, in r²SCAN). Between our thin slabs of one compound, the distance of the substrate's own lines from each other varies by up to about 0.4 eV (0.7 in SrTiO₃). No shift of a surface species from a free molecule was checked against measurements, and such a one also has the error of the face's vacuum level. The lines are for this coverage, and include the field of the species in the other cells. In three PBEsol tests outside metals, a quarter of the coverage moved a line by 0.14 to 0.37 eV, or 14 to 27% of the species' change to the vacuum level. A line also depends on its structure: bonds 0.02 Å shorter moved one molecule's Hf 4f by 0.22 eV.", "substrate": {"about": "Its own lines are of a hole on one atom near the clean slab's middle, which is only 5 Å under its outermost atoms, moved by their initial-state shifts to the mean of that element's atoms there.", "binding_energy_eV": {"Si 2p3/2": {"r²SCAN": 108.86, "HSE06": 108.91, "PBEsol": 108.59}, "O 1s": {"r²SCAN": 538.2, "HSE06": 538.17, "PBEsol": 538.16}}, "standard_deviation_of_those_atoms'_levels_in_r²SCAN_eV": {"Si": 0.18, "O": 0.16}, "electronic_permittivity_in_the_slab's_middle_in_r²SCAN": 2.3, "change_of_the_vacuum_level_from_the_clean_face's_in_r²SCAN_eV": -0.02}, "lines": [{"line": "Si 2p3/2", "atom": "Si1", "which_is": "Si in Cl2Si, bonded to 2 Cl, and to O and Si of the surface", "atoms_like_it_with_itself": 1, "bond_lengths_ang": {"Cl": [2.04, 2.05], "surface O": [1.64], "surface Si": [2.4]}, "height_over_the_clean_face's_outermost_heavy_atom_ang": -1.2, "binding_energy_eV": {"r²SCAN": 108.46, "HSE06": 108.57, "PBEsol": 108.3}, "shifts": [{"from": "the substrate's own line", "eV": {"r²SCAN": -0.4, "HSE06": -0.34, "PBEsol": -0.29}, "initial-state_part_in_r²SCAN_eV": 0.27, "final-state_part_in_r²SCAN_eV": -0.67}, {"from": "free SiCl2's Si bonded to 2 Cl", "eV": {"r²SCAN": -0.77, "HSE06": -0.86, "PBEsol": -0.93}, "initial-state_part_in_r²SCAN_eV": 0.62, "final-state_part_in_r²SCAN_eV": -1.39}], "in_r²SCAN": {"bader_charge_without_and_with_the_hole_e": [2.11, 1.66], "species'_gain_of_bader_electrons_with_the_hole": 0.77, "correction_for_the_hole's_images_already_included_eV": 2.21}}, {"line": "Cl 2p3/2", "atom": "Cl2", "which_is": "Cl in Cl2Si, bonded to Si", "atoms_like_it_with_itself": 2, "bond_lengths_ang": {"Si": [2.05]}, "height_over_the_clean_face's_outermost_heavy_atom_ang": -0.3, "binding_energy_eV": {"r²SCAN": 205.53, "HSE06": 205.52, "PBEsol": 205.47}, "shifts": [{"from": "free SiCl2's Cl bonded to Si", "eV": {"r²SCAN": -0.61, "HSE06": -0.58, "PBEsol": -0.68}, "initial-state_part_in_r²SCAN_eV": 0.14, "final-state_part_in_r²SCAN_eV": -0.75}], "in_r²SCAN": {"bader_charge_without_and_with_the_hole_e": [-0.73, 0.02], "species'_gain_of_bader_electrons_with_the_hole": 0.46, "range_of_the_like_atoms'_initial-state_shifts_from_this_one_eV": [0.0, 0.05], "correction_for_the_hole's_images_already_included_eV": 2.25}}, {"line": "Si 2p3/2", "atom": "Si3", "which_is": "surface Si bonded to 3 O, and to Si of the species", "atoms_like_it_with_itself": 1, "bond_lengths_ang": {"O": [1.62, 1.62, 1.63], "species Si": [2.4]}, "height_over_the_clean_face's_outermost_heavy_atom_ang": -3.3, "binding_energy_eV": {"r²SCAN": 108.23, "HSE06": 108.33, "PBEsol": 108.06}, "shifts": [{"from": "the substrate's own line", "eV": {"r²SCAN": -0.63, "HSE06": -0.58, "PBEsol": -0.52}, "initial-state_part_in_r²SCAN_eV": -0.15, "final-state_part_in_r²SCAN_eV": -0.48}], "in_r²SCAN": {"bader_charge_without_and_with_the_hole_e": [2.59, 2.25], "correction_for_the_hole's_images_already_included_eV": 2.1}}, {"line": "O 1s", "atom": "O4", "which_is": "surface O bonded to Si, and to Si of the species", "atoms_like_it_with_itself": 1, "bond_lengths_ang": {"Si": [1.63], "species Si": [1.64]}, "hydrogen_bonds": ["accepted from O, 2.08 Å from the H"], "height_over_the_clean_face's_outermost_heavy_atom_ang": -1.1, "binding_energy_eV": {"r²SCAN": 538.34, "HSE06": 538.32, "PBEsol": 538.32}, "shifts": [{"from": "the substrate's own line", "eV": {"r²SCAN": 0.14, "HSE06": 0.15, "PBEsol": 0.16}, "initial-state_part_in_r²SCAN_eV": 0.35, "final-state_part_in_r²SCAN_eV": -0.21}], "in_r²SCAN": {"bader_charge_without_and_with_the_hole_e": [-1.62, -0.92], "correction_for_the_hole's_images_already_included_eV": 2.21}}], "agreement_of_the_functionals": {"shifts_whose_sign_they_agree_on": 5, "shifts_whose_sign_they_disagree_on": 0, "their_mean_span": "0.10 eV, or 20% of the shifts' mean size"}, "clean_face's_top_atoms'_binding_energies_in_r²SCAN_eV": ["O bonded to H and Si, 0.0 Å deep: 537.80", "O bonded to H and Si, 0.4 Å deep: 538.92", "Si bonded to 4 O, 1.7 Å deep: 108.88", "O bonded to 2 Si, 2.8 Å deep: 538.15"], "structure": {"about": "In Å, with z along the outward normal. The atoms with lines are numbered, and the rest of the species and the slab's nearest atoms follow.", "cell_ang": [[12.048, 0.0, 0.0], [-0.184, 12.041, 0.0], [0.0, 0.0, 21.0]], "atoms": ["Si1 0.00 0.00 0.00", "Cl2 1.73 0.67 0.86", "Si3 0.86 -0.67 -2.14", "O4 -1.10 1.21 0.09", "Cl -0.81 -1.39 1.25", "O 0.00 -1.11 -3.44", "O 1.60 0.70 -2.60", "O 1.91 -1.88 -1.86", "Si -1.00 2.83 -0.08", "H -2.78 -0.01 0.27", "O -0.41 3.06 -1.56", "O -2.47 3.48 0.09", "O -0.02 3.46 1.03", "O -3.57 -0.47 -0.05", "Si -1.53 -1.48 -3.78", "Si 3.08 1.28 -2.85", "H -3.41 -2.44 0.09", "O -0.91 -4.10 -0.18", "Si 2.69 -2.68 -0.67", "O 1.55 -3.26 0.35", "O 3.74 -1.61 -0.08", "O -2.44 -0.47 -2.91", "O -3.44 -3.38 0.33", "O 4.03 0.59 -1.73", "H 0.31 4.36 0.91"]}, "run_times": ["the ground state of a slab in VASP, in PBEsol and then r²SCAN and then HSE06, with its answer to a field (104 atoms): 937 s on 16 vCPUs (AMD EPYC).", "a core hole of a slab in VASP, in PBEsol and then r²SCAN and then HSE06, 4 runs (104 atoms): 475 to 885 s each on 16 vCPUs (AMD EPYC, Intel Xeon)."]}